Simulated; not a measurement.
{"formula": "Ni2In3", "space_group": "P-3m1", "property": "core-level binding energy in X-ray photoemission", "of": {"line": "Ni 2p3/2"}, "method": {"name": "HSE06 without the valence electrons' spin–orbit coupling, with a core electron lifted to the Fermi level on one atom in a supercell of 40 atoms, and the valence electrons relaxed (ΔSCF)", "program": "dft", "known_error": "In our tests without moments, this calculation in HSE06 put 15 measured lines of elements past Ti too low by 0.4 to 2.8 eV, so only differences between one element's crystals should be set against measurements."}, "notes": ["The energies are the calculation's own, with no measured line to set their scale. In the supercell, the DFT code's search for a lower state of the electrons was off. Satellites, vibrations and surfaces are left out."], "values": {"binding_energy_from_the_fermi_level_eV": 850.12, "counted_from": "the Fermi level"}, "structure": {"cell": {"a": 4.384, "c": 5.286}, "sites": [["Ni", "2d", "1/3", "2/3", 0.1414], ["In", "1a", 0, 0, 0], ["In", "2d", "1/3", "2/3", 0.6466]], "relaxed_in": "r²SCAN", "starting_structure": "a measured one from the Crystallography Open Database"}, "ground_state": {"method": "r²SCAN", "program": "dft", "energy_above_hull_meV_per_atom": 0, "magnetic_order": "none"}, "notes_on_the_results": {"notes": ["The same calculation in plain r²SCAN gives 855.63 eV. Part of that difference is the core's own, and alike in all of the element's crystals.", "The energies include +0.06 eV, by which a finer search of the k-points moves their zero in the ground state's own functional."]}, "run_times": {"this_property": ["HSE06 single point (5 atoms, 288 k-points): 70 s on 16 vCPUs (AMD EPYC).", "HSE06 ΔSCF core-level binding energy from a ground state and a spin-polarised core-hole run (40 atoms, 36 k-points): 27 min on 32 vCPUs (AMD EPYC).", "r²SCAN single point (5 atoms, 288 k-points): 7 s on 4 vCPUs (AMD EPYC).", "r²SCAN ΔSCF core-level binding energy from a ground state and a spin-polarised core-hole run (40 atoms, 36 k-points): 1.8 min on 16 vCPUs (AMD EPYC).", "Together these used 15 vCPU-hours."]}}